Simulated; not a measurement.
{"film": "amorphous In–Ga–Zn oxide (In:Ga:Zn = 3:2:1)", "defect": "one added O", "series": "Added O atoms in amorphous In–Ga–Zn oxide (In:Ga:Zn = 3:2:1), from site to site", "method": "Plane-wave PAW DFT in our DFT code, at the one k-point (¼, ¼, ¼) and at the film's own fixed lattice. r²SCAN found the structures, with the middle of a smooth cutoff at 330 eV in the searches and then at 540 eV. HSE06, DD-PBE0 and HISS are single points at those structures, at 510 eV. DD-PBE0 has 1/ε∞ = 0.267 of exact exchange, by the film's calculated ε∞, and HISS is a double range-separated hybrid. An even number of electrons was relaxed without spin, and then tested for a lower magnetic state in r²SCAN, but in the hybrids only at a peroxide's saddles with a narrow gap. \"HSE06, relaxed\" is no single point, but has each structure converged again in HSE06. At each charge DFT relaxed starting structures about the site. Where a first round of those gave a form of the wanted sort, with an even number of electrons, a learned potential proposed more. The lowest form of that sort was taken, which needn't be the lowest in the cell. Where hops were searched, it then settled, step by step, into any lower minimum that it reaches with its charge kept, either over less than 0.2 eV or, if that minimum is no hop away, by a way no higher than its lowest hop. The film wasn't annealed about it. At −2 the added O is an oxide ion like the rest, and is taken to be the one that is left over when all O are matched to the perfect film's sites by the least movement. At 0 two O are bonded, as a peroxide. The first starts lay within about 3.5 Å of the chosen O, and were followed wherever they relaxed to. The charge −1, which has one hole within 4.2 Å of the added O, was searched from their forms. A single hole counts as trapped if two atoms have at least 0.45 of its spin in r²SCAN, by Hirshfeld's moments. r²SCAN tends to spread a hole, and to distort the film too little about it. It may find none where a hybrid would, and the hybrids' single points may bind one too weakly. That, or a missed form, would make the correlation energy U too low. So a hole was also relaxed in HSE06 directly, with the metals pushed back from one O near the defect, and the spin set there. It began from r²SCAN's lowest minimum, or from the form with no hole, and r²SCAN's starts may include its result. In \"HSE06, relaxed\", levels and comparisons between sites take the lower of the two forms, unless that hole went over 4.2 Å away. Where it's over 0.1 eV the lower, those comparisons leave out the other methods' values that involve this charge, as a film's means always do. They leave out those values in every method where HSE06's hole didn't stay at the defect, and r²SCAN's lies over 0.2 eV above one that spread or went elsewhere. A formation energy has the Fermi level at the same method's conduction edge, counts O from ½O₂ at rest, and has Kumagai and Oba's correction for a charge's images. A level (q/q′) is the Fermi level at which those charges' lowest forms tie. Unless they say otherwise, levels are counted from the same method's conduction edge in the perfect cell, with its atoms at rest, so a positive one is in the band. The valence edge is that cell's highest filled level, and a level under it means that the holes would rather be in the band. Two charges' forms may lie at different places, and what is calculated from both then includes the energy of that move. The edges are from a 2×2×2 mesh through Γ. Electrons that spread over more than a quarter of the atoms are the band's, and give no value. Atoms' charges and spins, lengths and harmonic wavenumbers are r²SCAN's, the last with all but the defect's own atoms held. A free energy adds the ideal gases, those atoms' modes and an O₂'s spin states, less the chosen O's three modes for each O of the film that those atoms include or replace, and no other change in the film's vibrations or edges. To see whether the glass itself had relaxed, each of r²SCAN's forms was undone and relaxed, which can miss a gain. A form one hop away wasn't, and may include one. It's the end of a hop that was recorded, and others may end lower. In, Ga and Zn count as bonded to O, F or N within 2.65, 2.35 and 2.5 Å, and to Cl within 0.35 more. Two anions are bonded within 2.1 Å, or 2.3 with Cl. A metal's count of O leaves out an added O₂. Its bond to O is broken or made if it passes that length by 0.15 Å on both sides. Coordinates are in Å from the middle of the defect's anions, or from the O that has most of a lone hole, as are a form's distances to the chosen site and to other forms. The film's change leaves out any atom that is added or taken out, with its bonds.", "film's_making": "The film is modelled by 8 cubic, periodic and stoichiometric cells of 174 atoms, with no surface and no hydrogen of their own. A learned potential cooled each from a melt, at 10 K/ps from 1,900 to 700 K, at no pressure. r²SCAN relaxed the cells to zero pressure, though a cube keeps a shear stress of about 1 GPa, and aged them: it put a vacancy (neutral, and +2) or a proton at each O, or a hydride beside each metal atom, relaxed, undid that and relaxed again, and kept any form that was over 0.04 eV lower with no O–O or metal–metal bond. A wider search can still find lower ones. A sputtered or ALD film isn't made so, and its structure may differ.", "known_errors": "At 30 sites of ten such defects in three compositions, r²SCAN's search was repeated with up to twice the starts and other random shakes. Of their 55 forms, 51 kept their energy within 0.05 eV. The other four differed by 0.3 to 0.5 eV (20 to 35% of r²SCAN's mean gap), two each way, so a search can miss a lower form. In cells four times as large, relaxed again in r²SCAN at the lower cutoff and with no new search, 55 formation energies moved by 0.13 eV, and 39 levels by 0.12 (root mean squares; both about 9% of that gap). Those of charged added O, of two holes and of two trapped electrons moved by up to 0.5. At the same structures, 16 r²SCAN levels differed in VASP by 0.04 eV, and 47 formation energies by 0.08 (root mean squares; 3 and 6% of that gap). From each method's conduction edge, 27 two-electron levels of added O, and of N, F or Cl in an O's place, lay on average 0.60 eV higher in r²SCAN than in the RPA with G₀W₀'s edge, and 0.42 higher in HSE06 (20 and 14% of G₀W₀'s gap). DD-PBE0's and HISS's differed from the RPA's by 2 and 4% of it (root mean squares).", "lab_check": "No energy or level of this defect in an amorphous film was compared with a measurement, so those and their trends with composition are unchecked. We found no sound measured energy of a peroxide of In, Ga or Zn. In crystals, the enthalpies of making Li₂O₂, SrO₂ and BaO₂ from their metals' oxides and O₂ were compared with measured ones, at 298 K and with r²SCAN's harmonic modes. HSE06's were too high by 0.29 eV for each added O (a root mean square; 49% of their size), which misses our bar of 0.2 eV, DD-PBE0's by 49%, HISS's by 41% and r²SCAN's by 27%. HSE06's changes between metals were off by 17% of the measured changes, within our bar of 50%. HSE06's gap of amorphous InGaZnO₄ is 21% under measured ones, and DD-PBE0's and HISS's are 8 to 9% over.", "cell": {"atoms": "In36 Ga24 Zn12 O102", "side_Å": 12.99, "film's_density_g/cm³": 6.15}, "site": "cell 3, site 141, an O that was chosen at random, apart from its cell's others", "cell's_gap_eV": {"r²SCAN": 1.45, "HSE06": 2.5, "DD-PBE0": 3.36, "HISS": 3.44, "HSE06, relaxed": 2.59}, "calculated_static_permittivity_in_the_correction": 14.0, "charges": [{"charge": "0", "starting_structures": "54", "it_is": "a peroxide ion", "bonds": ["O–O at 1.471 Å"], "its_anions": [{"atom": "O", "its_metals_(and_how_many_O_each_has)": "In at 2.11 Å (5 O), In at 2.34 Å (6 O), In at 2.56 Å (7 O)", "Bader_charge_e": -0.71}, {"atom": "O", "its_metals_(and_how_many_O_each_has)": "In at 2.17 Å (7 O), In at 2.26 Å (6 O), In at 2.31 Å (6 O)", "Bader_charge_e": -0.73}], "from_the_chosen_site_Å": 2.88, "film's_change": {"furthest_move": "O by 0.58 Å", "move_over_0.5_Å": "1 O", "bonds_broken": "1 In–O"}, "atoms_within_3.5_Å_xyz": "O 0.55 0.46 0.16; O -0.55 -0.46 -0.16; In 0.65 -1.12 -1.85; In 0.17 2.38 -0.62; In -0.78 -1.90 1.57; In -2.49 0.61 0.51; O -1.34 0.20 2.31; In 0.72 0.94 2.44; O 1.22 -1.19 2.12; O 2.22 -1.65 -0.56; O -0.02 0.73 -2.73; Ga 2.79 -0.57 0.86; O -1.91 2.45 -0.31; O 0.21 2.84 1.51; O -2.79 -1.66 0.63; O 2.66 1.13 1.61; O -1.40 -2.16 -2.10; O 2.23 2.22 -1.23; O -3.08 0.15 -1.55", "its_own_atoms'_wavenumbers_cm⁻¹": [914, 500, 460, 340, 308, 264], "formation_energy_eV": {"r²SCAN": 0.97, "HSE06": 1.12, "DD-PBE0": 1.1, "HISS": 1.0, "HSE06, relaxed": 1.1}, "to_add_for_a_free_energy_eV": {"against": "0.2 bar of O₂"}}, {"charge": "−1", "starting_structures": "19, of which 5 trapped their charge on other atoms", "its_anions": [{"atom": "O", "its_metals_(and_how_many_O_each_has)": "Ga at 1.87 Å (4 O), Zn at 1.91 Å (4 O), In at 2.18 Å (6 O)", "Bader_charge_e": -1.18, "spin": 0.21}], "atoms_with_at_least_0.1_of_the_hole's_spin": [{"atom": "O", "its_metals_(and_how_many_O_each_has)": "Zn at 1.91 Å (4 O), Zn at 1.92 Å (4 O), In at 2.11 Å (5 O)", "Bader_charge_e": -1.08, "spin": 0.37, "is_the_defect's_own_atom": false}, {"atom": "O", "its_metals_(and_how_many_O_each_has)": "Ga at 1.87 Å (4 O), Zn at 1.91 Å (4 O), In at 2.18 Å (6 O)", "Bader_charge_e": -1.18, "spin": 0.21, "from_the_first_Å": 2.7, "is_the_defect's_own_atom": true}], "from_the_chosen_site_Å": 5.79, "film's_change": {"furthest_move": "O by 1.53 Å", "move_over_0.5_Å": "21 O, 7 Ga, 4 Zn and 3 In", "bonds_broken": "12 In–O, 3 Ga–O and 5 Zn–O", "bonds_made": "8 In–O, 7 Ga–O and 2 Zn–O"}, "atoms_within_3.5_Å_xyz": "O 0.00 0.00 0.00; Ga -1.77 0.26 -0.54; Zn 0.71 -0.73 1.61; In 1.53 0.78 -1.34; O 0.97 1.05 2.28; O -0.14 0.72 -2.78; O -2.05 -1.00 -1.86; O -0.64 2.85 0.49; O 1.75 -1.24 -2.04; O -3.04 0.14 0.82; Zn -0.59 2.15 2.34; O -0.42 -1.76 2.72; O -2.37 1.68 -1.60; O 3.23 0.77 0.07; O 2.42 -1.70 1.77; O 1.16 2.77 -1.80", "formation_energy_eV": {"r²SCAN": 0.02, "HSE06": 0.55, "DD-PBE0": 0.21, "HISS": 0.2, "HSE06, relaxed": 0.39}, "of_which_the_images'_correction_in_r²SCAN_eV": 0.08, "the_hole_as_it_relaxed_in_HSE06_directly,_with_that_method's_lengths_and_spins": {"its_anions": [{"atom": "O", "its_metals_(and_how_many_O_each_has)": "Ga at 1.89 Å (4 O), Zn at 1.97 Å (5 O), In at 2.17 Å (6 O)", "spin": 0.23}], "atoms_with_at_least_0.1_of_the_hole's_spin": [{"atom": "O", "its_metals_(and_how_many_O_each_has)": "Zn at 2.01 Å (4 O), In at 2.12 Å (5 O), Zn at 2.18 Å (5 O)", "spin": 0.71, "is_the_defect's_own_atom": false}, {"atom": "O", "its_metals_(and_how_many_O_each_has)": "Ga at 1.89 Å (4 O), Zn at 1.97 Å (5 O), In at 2.17 Å (6 O)", "spin": 0.23, "from_the_first_Å": 2.28, "is_the_defect's_own_atom": true}], "from_the_chosen_site_Å": 5.85, "from_the_other_charges'_forms_Å": {"0": 7.0, "−2": 0.4}, "film's_change": {"furthest_move": "O by 1.61 Å", "move_over_0.5_Å": "23 O, 5 Ga, 2 Zn and 2 In", "bonds_broken": "10 In–O, 4 Ga–O and 4 Zn–O", "bonds_made": "8 In–O, 8 Ga–O and 3 Zn–O"}, "formation_energy_eV": {"HSE06, relaxed": 0.35}}}, {"charge": "−2", "starting_structures": "39", "it_is": "an oxide ion", "its_anions": [{"atom": "O", "its_metals_(and_how_many_O_each_has)": "Ga at 1.84 Å (4 O), Zn at 1.91 Å (4 O), In at 2.13 Å (6 O)", "Bader_charge_e": -1.3}], "from_the_chosen_site_Å": 5.82, "film's_change": {"furthest_move": "O by 1.56 Å", "move_over_0.5_Å": "21 O, 7 Ga, 5 Zn and 3 In", "bonds_broken": "12 In–O, 2 Ga–O and 5 Zn–O", "bonds_made": "8 In–O, 8 Ga–O and 2 Zn–O"}, "atoms_within_3.5_Å_xyz": "O 0.00 0.00 0.00; Ga -1.75 0.31 -0.49; Zn 0.71 -0.63 1.66; In 1.52 0.81 -1.26; O -0.12 0.77 -2.75; O 0.97 1.04 2.54; O -2.09 -0.93 -1.83; O 1.79 -1.19 -2.01; O -0.61 2.92 0.59; O -3.02 0.24 0.86; Zn -0.54 2.17 2.43; O -0.37 -1.74 2.79; O -2.34 1.75 -1.55; O 3.26 0.86 0.15; O 2.46 -1.61 1.84; O 1.16 2.81 -1.72", "its_own_atoms'_wavenumbers_cm⁻¹": [641, 502, 228], "highest_filled_Kohn–Sham_level,_where_it's_over_the_valence_edge_and_lies_at_the_defect,_from_the_conduction_edge_eV": {"r²SCAN": -0.85, "HSE06": -1.96, "DD-PBE0": -2.82, "HSE06, relaxed": -2.03}, "formation_energy_eV": {"r²SCAN": -1.0, "HSE06": -1.04, "DD-PBE0": -1.78, "HISS": -1.95, "HSE06, relaxed": -1.12}, "of_which_the_images'_correction_in_r²SCAN_eV": 0.36, "to_add_for_a_free_energy_eV": {"against": "0.2 bar of O₂"}}], "between_the_charges'_forms_in_r²SCAN_Å": {"0 and −1": 6.9, "0 and −2": 6.9, "−1 and −2": 0.1}, "levels_from_the_conduction_edge_eV": {"(0/−2)": {"r²SCAN": -0.99, "HSE06": -1.08, "DD-PBE0": -1.44, "HISS": -1.47, "HSE06, relaxed": -1.11}, "(0/−1)": {"r²SCAN": -0.95, "HSE06": -0.57, "DD-PBE0": -0.9, "HISS": -0.8, "HSE06, relaxed": -0.75}, "(−1/−2)": {"r²SCAN": -1.02, "HSE06": -1.58, "DD-PBE0": -1.98, "HISS": -2.15, "HSE06, relaxed": -1.47}}, "those_levels_over_the_valence_edge_eV": {"(0/−2)": {"r²SCAN": 0.46, "HSE06": 1.42, "DD-PBE0": 1.92, "HISS": 1.96, "HSE06, relaxed": 1.48}, "(0/−1)": {"r²SCAN": 0.5, "HSE06": 1.93, "DD-PBE0": 2.46, "HISS": 2.64, "HSE06, relaxed": 1.84}, "(−1/−2)": {"r²SCAN": 0.42, "HSE06": 0.92, "DD-PBE0": 1.38, "HISS": 1.29, "HSE06, relaxed": 1.12}}, "correlation_energy_U,_the_second_electron's_level_less_the_first's_eV": {"r²SCAN": -0.08, "HSE06": -1.01, "DD-PBE0": -1.08, "HISS": -1.35, "HSE06, relaxed": -0.72}, "stablest_of_these_charges_at_the_conduction_edge,_before_any_hop": {"r²SCAN": "−2", "HSE06": "−2", "DD-PBE0": "−2", "HISS": "−2", "HSE06, relaxed": "−2"}, "those_methods_agree_on_it": true, "notes": ["At charge −2, this is the form into which it settled while its hops were searched, 0.33 eV under the first search's lowest in r²SCAN.", "At charge −1, the film doesn't go back once the defect is undone, but in r²SCAN stays 0.31 eV over where it began.", "At charge −2, the film doesn't go back once the defect is undone, but in r²SCAN stays 0.31 eV over where it began."], "note_on_the_runs": "A run of rough relaxations has up to four, with the time of all and the steps of the longest.", "run_times": ["rough r²SCAN relaxations of a search, in our DFT code, 61 runs (174 to 175 atoms): 103 to 3,173 s each on 4 vCPUs (AMD EPYC, AMD EPYC 9755, Intel Xeon).", "relaxations with a learned potential, and not DFT, 2 runs (175 atoms): 6 to 7 s each on one shared H100.", "r²SCAN relaxation and single point, in our DFT code, 12 runs (174 to 175 atoms): 190 to 599 s each on 8 vCPUs (AMD EPYC, AMD EPYC 9755, Intel Xeon).", "single points in HSE06, DD-PBE0, HISS, with the search for lower states, in our DFT code, 6 runs (175 atoms): 40 to 137 s each on one H100.", "HSE06 relaxation and single point, in our DFT code, 9 runs (175 atoms): 23 to 77 s each on one H100.", "r²SCAN force constants by finite differences, in our DFT code, 4 runs (174 to 175 atoms): 163 to 404 s each on 8 vCPUs (AMD EPYC, AMD EPYC 9755).", "the molecule O₂ in each method, in our DFT code (2 atoms): 291 s on 8 vCPUs (AMD EPYC).", "rough r²SCAN relaxations of a search, in our DFT code (174 atoms): 66 s on 8 vCPUs (AMD EPYC).", "single points in HSE06, DD-PBE0, HISS, with the search for lower states, in our DFT code (174 atoms): 47 s on one H200.", "HSE06 relaxation and single point, in our DFT code (174 atoms): 20 s on one H200.", "single points in r²SCAN, HSE06, DD-PBE0, HISS, with the search for lower states, in our DFT code (174 atoms): 126 s on one H200.", "single points in HSE06, with the search for lower states, in our DFT code (174 atoms): 36 s on one H200."]}